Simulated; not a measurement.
{"formula": "Ba3Ir(CN)3", "space_group": "P6_3/m", "property": "point defect", "of": {"defect": "C vacancy"}, "method": {"name": "HSE06 supercell at one k-point, with the atoms held where r²SCAN left them after a search in PBEsol, and corrected for its size", "program": "VASP 6.6.1, with our DFT code for the band gap and the permittivities, and pydefect 0.10.1 for the correction", "known_error": "This sort of defect wasn't checked systematically, but donors' levels deeper than 0.1 eV were 0.3 eV from measured ones on average, and anion vacancies' 0.5 eV."}, "notes": ["Charges from +2 to −2 were calculated, in a supercell of 60 atoms whose images lie 10.9 Å apart. There, at one mean-value k-point, away from Γ, VASP relaxed nine defect structures with PBEsol, and then, with r²SCAN, the best at each charge that the defect held. A relaxation stops, often at its first step in the second functional, once it is predicted to gain under 4 meV more in the first or 8 meV in the second, and that gain is counted. One that runs out of steps may have up to 50 meV left. The size correction (after Kumagai and Oba) uses a static permittivity of 11.6 to 14.3 by axis.", "Only the nearest neighbours are listed, so longer bonds may be left out."], "caution": "Some of these results are doubtful; see the notes after them.", "structure": {"cell": {"a": 9.267, "c": 5.793}, "sites": [["Ba", "6h", 0.3757, 0.0715, 0.25], ["Ir", "2c", "1/3", "2/3", 0.25], ["C", "6h", 0.1477, 0.6994, 0.25], ["N", "6h", 0.0303, 0.7262, 0.25]], "relaxed_in": "r²SCAN", "starting_structure": "a calculated one from the Materials Project"}, "values": {"host_band_gap_eV": 1.14, "stable_charges": [2, 1, 0, -1, -2], "transition_levels": [{"charges": "+2/+1", "above_valence_band_eV": 0.03, "below_conduction_band_eV": 1.11}, {"charges": "+1/0", "above_valence_band_eV": 0.18, "below_conduction_band_eV": 0.95}, {"charges": "0/-1", "above_valence_band_eV": 0.61, "below_conduction_band_eV": 0.53}, {"charges": "-1/-2", "above_valence_band_eV": 1.01, "below_conduction_band_eV": 0.13}]}, "ground_state": {"method": "r²SCAN", "program": "our DFT code", "energy_above_hull_meV_per_atom": 0, "magnetic_order": "none"}, "notes_on_the_results": {"notes": ["VASP then ran HSE06 on five of the defect's structures and on the perfect cell, with the atoms held. Those are the states that were stable in r²SCAN or might become so, and the hybrid hasn't tested any other charge. The valence-band top is the perfect cell's highest level, moved by r²SCAN's step from its k-point to the true top, and the gap of 1.1 eV is HSE06's by our DFT code. These values leave out spin–orbit coupling, which hardly changes the ground state's gap.", "As the Fermi level rises through the gap, the defect's charge goes from +2 to +1, then 0, then −1, then −2. (+2/+1) lies 0.03 eV above the valence-band top and 1.11 eV below the conduction-band bottom. (+1/0) lies 0.18 eV above the valence-band top and 0.95 eV below the conduction-band bottom. (0/−1) lies 0.61 eV above the valence-band top and 0.53 eV below the conduction-band bottom. (−1/−2) lies 1.01 eV above the valence-band top and 0.13 eV below the conduction-band bottom.", "Counting from the valence-band top, the study from r²SCAN's energies, in the same gap, has (+1/0) at 0.11 eV; (0/−1) at 0.64 eV; (−1/−2) at 1.05 eV.", "At a charge of 0, one N atom nearby moves 1.0 Å, into the empty site, and then has 1 Ir at 2.01 Å. At a charge of −1, with one unpaired electron and 58% of the atoms' spin on one Ir and one N, its nearest N (at first 1.23 Å away) moves about 0.75 Å inwards. At a charge of +1, with one unpaired electron and 75% of the atoms' spin on one Ir and one N, one N atom nearby moves 1.0 Å, into the empty site, and then has 1 Ir at 1.91 Å. At a charge of −2, its nearest N (at first 1.23 Å away) moves about 0.6 Å inwards. At a charge of +2, its nearest N (at first 1.23 Å away) moves about 0.9 Å inwards.", "At a charge of −2, HSE06 leaves a force of 0.7 eV/Å, net of any in the perfect cell, on an atom, so that state might gain up to some tenths of an eV by relaxing.", "That near the valence-band top, and at so high a charge, (+2/+1) may not lie in the gap at all, given the error of the correction for the cell's size. That near the conduction-band bottom, and at so high a charge, (−1/−2) may not lie in the gap at all, given the error of the correction for the cell's size.", "The charge +1 is stable by only 0.07 eV, which is within this method's error, so it may not be stable at all.", "The remaining notes are on the crystal's structure and ground state.", "At its size, the gap in r²SCAN is typically 20 to 40% too narrow, by our tests, and can be under half the real one."]}, "run_times": {"this_property": ["Our DFT code, r²SCAN single point (20 atoms, 36 k-points): 18 s on 4 vCPUs (AMD EPYC).", "Our DFT code, HSE06 single point with band energies (20 atoms, 45 k-points, bands at 2 k-points): 2.6 min on 16 vCPUs (AMD EPYC).", "Our DFT code, HSE06 single point (20 atoms, 45 k-points): 1.8 min on 16 vCPUs (AMD EPYC).", "Our DFT code, r²SCAN single point with band energies (20 atoms, 80 k-points, bands at 4 k-points): 19 s on 4 vCPUs (AMD EPYC).", "Our DFT code, r²SCAN DFPT Γ-point phonons, permittivity and Born charges with their ground state (20 atoms, 96 k-points, further k-points of its own for the field's response): 99 s on 16 vCPUs (AMD EPYC).", "pydefect, finite-size charge corrections, 17 runs: 2 to 3 s each on 4 vCPUs, summing to 38 s.", "Its runs, timed or not, include those on the perfect crystal, and the semilocal search for the defect's structures."]}}